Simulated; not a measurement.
{"formula": "Sr3Rh4Sb4", "space_group": "Immm", "property": "orbital make-up of the electronic states", "method": {"name": "r²SCAN, with Löwdin's projections of the states", "program": "our DFT code", "known_error": "In our tests on 61 crystals, our DFT code and VASP agreed within 0.05 eV on a centre and 1 point on a share nine times in ten, but another choice of orbitals often changes a share by 10 to 60% of itself, and typically moves a centre by 0.1 eV, or by 0.3 for an early metal's d and 0.7 for a metal's p."}, "notes": ["Our DFT code projects the states on free atoms' orbitals, made orthogonal by Löwdin's method, and our own script averages over energy, so counts and shares are approximate.", "A shell's centre is the mean energy of the middle 80% of its filled states, over all its element's atoms, and its marks are the means around their 10% and 90% points. Its count includes its share of the bonds, so a formally empty shell has one too.", "Energies are from the Fermi level, and states are counted down to −12 eV, or −17 for Sb 5s and Sb 5p. A shell may have gaps between its marks, so its centre is a mean and needn't be a level. Weight in a distant band can pull a mark far out, and the centre too.", "Densities of states are of both spins, and are converged to about 5%, except beside narrow peaks and in dips. Those at the Fermi level are averaged over about 0.1 eV, so beside a steep edge they take in its tail.", "The rest of the states lies in shells that aren't named, such as most elements' outer s, or in no orbital, as between the atoms. Most metals' empty p shells aren't projected on, so their neighbours' counts and shares take in part of that weight.", "The empty d shell of Sr is projected on for the shares, and not for the counts.", "The d shell of Sr is wide enough to take in part of the neighbours' states, so its weight at the Fermi level can be too high.", "These states are calculated without spin–orbit coupling, which would split Sb 5p."], "structure": {"cell": {"a": 4.453, "b": 4.52, "c": 26.626}, "sites": [["Sr", "2a", 0, 0, 0], ["Sr", "4j", 0.5, 0, 0.1468], ["Rh", "4i", 0, 0, 0.2485], ["Rh", "4j", 0.5, 0, 0.3983], ["Sb", "4i", 0, 0, 0.4456], ["Sb", "4j", 0.5, 0, 0.3024]], "relaxed_in": "r²SCAN", "starting_structure": "a calculated one from the Alexandria database"}, "values": {"filled_shells": {"Rh 4d": {"electrons_per_atom": 8.6, "centre_eV": -2.27, "lower_mark_eV": -4.2, "upper_mark_eV": -0.9}, "Sb 5s": {"electrons_per_atom": 1.6, "centre_eV": -9.96, "lower_mark_eV": -10.8, "upper_mark_eV": -6.0}, "Sb 5p": {"electrons_per_atom": 3.7, "centre_eV": -3.33, "lower_mark_eV": -5.0, "upper_mark_eV": -0.7}}, "states_at_the_fermi_level_per_eV_per_atom": 0.57, "mean_states_per_eV_per_atom_in_ranges_from_the_fermi_level": {"−1.5 to 0 eV": 0.75, "−0.3 to 0 eV": 0.56, "0 to 0.3 eV": 0.61, "0 to 1.5 eV": 0.46}, "shares_at_the_fermi_level_percent": {"Rh 4d": 49, "Sb 5p": 30, "Sr 4d": 15, "Sb 5s": 1, "the rest": 6}, "states_at_the_fermi_level_per_eV_per_atom_of_its_element": {"Sr 4d": 0.31, "Rh 4d": 0.77, "Sb 5s": 0.016, "Sb 5p": 0.47}}, "ground_state": {"method": "r²SCAN", "program": "our DFT code", "energy_above_hull_meV_per_atom": 25, "magnetic_order": "none"}, "notes_on_the_results": {"notes": ["Within 1.5 eV of the Fermi level the density of states, per eV and atom and averaged over about 0.1 eV, is highest (1.08) at the lower end of that range. Within 1.5 eV of the Fermi level it is lowest (0.30) at +1.25 eV."]}, "run_times": {"this_property": ["Our DFT code, r²SCAN single point with density of states, 2 runs (11 atoms, 8×8×8 k-mesh, 15×15×15 k-mesh for the density of states): 74 to 75 s each on 16 vCPUs (AMD EPYC).", "Of these, the runs added for the analysis of the shells (methods run: r²SCAN) used 20 vCPU-minutes.", "Of these, the runs added for the analysis of the Fermi level (methods run: r²SCAN) used 20 vCPU-minutes.", "A calculation may also rest on runs that weren't added for it."]}}